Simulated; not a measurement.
{"formula": "Mg2VO3", "space_group": "Immm", "property": "relaxed structure and formation energy", "method": {"name": "r²SCAN+U (U = 1 eV on V)", "program": "dft", "known_error": "On oxides and halides with a U in our tests, it missed measured formation enthalpies by 0.03 eV per atom and volumes by 1% on average. Its competing phases and elements may have used any of our builds. Put on one zero, their energies agreed within 0.13 meV per atom in nine of ten, but about one magnetic run in fifty ended in another state."}, "notes": ["A learned potential took the relaxation's first steps, and DFT finished it. No distortion of lower symmetry was looked for, except any that an order of spins or orbitals brings, so the crystal may be unstable against one.", "The hull is built from a list of measured and predicted phases of these elements, in the same method. Most of those were relaxed by a learned potential and then loosely by DFT, which in a few left the potential's cell as it was.", "The energies of the metals with a U, and of O₂, F₂ and Cl₂, each have a shift that is fitted to measured formation enthalpies.", "A label such as O1 counts that element's sites, in the structure's order.", "The formation energy is relative to hcp Mg, V's fitted energy and O₂'s fitted energy.", "Our list of phases has no other structure of this formula, so none was compared.", "Its gap is called direct or indirect in the zone of the magnetic cell, which is twice as large as the crystal's primitive cell and folds its bands.", "In our tests on oxides, the gap in r²SCAN with a U missed measured ones by 0.5 eV on average, and was about as often too wide as too narrow.", "r²SCAN+U can choose the wrong magnetic order, or give one to a crystal that really has none."], "caution": "Some of these results are doubtful; see the notes after them.", "structure": {"cell": {"a": 2.973, "b": 4.262, "c": 9.061}, "sites": [["Mg", "4i", 0, 0, 0.3336], ["V", "2a", 0, 0, 0], ["O", "2d", 0.5, 0, 0.5], ["O", "4j", 0.5, 0, 0.1734]], "relaxed_in": "r²SCAN+U (U = 1 eV on V)", "before_relaxation": {"source": "a calculated one from the Open Quantum Materials Database", "space_group": "Immm", "cell": {"a": 3.011, "b": 4.303, "c": 9.057}, "sites": [["Mg", "4i", 0, 0, 0.3334], ["V", "2a", 0, 0, 0], ["O", "2d", 0.5, 0, 0.5], ["O", "4j", 0.5, 0, 0.1745]]}}, "values": {"formation_energy_eV_per_atom": -2.737, "energy_above_hull_meV_per_atom": 5, "band_gap_eV": 2.56, "gap_is_direct": false, "least_direct_gap_eV": 2.61, "density_g_per_cm3": 4.27, "volume_Å3_per_atom": 9.57, "magnetic_order": "antiferromagnetic", "kind_of_order_is_decided_in_this_method": true, "net_moment_μB_per_formula_unit": 0.0, "dimensions_of_bonding": 3, "is_polar": false, "nearest_neighbours_Å": {"Mg–O": 2.08, "V–O": 2.13}, "neighbours": {"Mg": "6 O (2 at 2.08, 2 at 2.12 and 2 at 2.13 Å) [MgO₆ octahedron]", "V": "6 O (2 at 2.13 and 4 at 2.16 Å) [VO₆ octahedron, angles 87 to 93°]", "O1": "4 Mg at 2.12 Å and 2 V at 2.13 Å", "O2": "4 Mg (2 at 2.08 and 2 at 2.13 Å) and 2 V at 2.16 Å"}, "shortest_distances_of_other_pairs_Å": {"Mg–Mg": 2.97, "V–V": 2.97, "Mg–V": 3.0}, "lowest_mixture_of_other_formulas": [{"formula": "MgO", "space_group": "Fm-3m", "share_of_atoms": 0.556, "formation_energy_eV_per_atom": -3.047, "structure_is_from": "the Materials Project"}, {"formula": "MgV2O4", "space_group": "I4_1/a", "share_of_atoms": 0.389, "formation_energy_eV_per_atom": -2.7, "structure_is_from": "the Materials Project"}, {"formula": "V", "share_of_atoms": 0.056}], "energy_above_that_mixture_meV_per_atom": 5}, "notes_on_the_results": {"notes": ["Through its 6 O, Mg shares edges with 7 Mg and 5 V, and corners with 4 Mg (Mg–O–Mg 177 to 180°) and 2 V. Through its 6 O, V shares edges with 10 Mg and 2 V, and corners with 4 Mg and 2 V (V–O–V 180°).", "The lowest calculated mixture of competing phases rests on the fitted energy of V, with which that metal's compounds are usually off by 0.1 eV for each of its atoms, and seldom by over 0.3. Alloys and other metal-rich compounds of V are left out in r²SCAN+U, and one of them might lower the mixture.", "Occupations of the d shells' natural orbitals, out of 1 for each spin, with U = 1 eV on V: V, majority 0.99, 0.98, 0.97, 0.16 × 2 and minority 0.13 × 2, 0.07, 0.06 × 2."]}, "run_times": {"relaxation_and_ground_state": ["The learned potential PET-OMat, first guess at the structure, which DFT may not use (6 atoms): 8 s on 4 vCPUs (Intel Xeon).", "r²SCAN+U single point, 12 runs: from 5 s (6 atoms, 120 k-points, light settings) to 11 s (6 atoms, 576 k-points, spin-polarised) on 4 vCPUs (AMD EPYC), summing to 79 s.", "r²SCAN+U single point, 4 runs (spin-polarised): from 6 s (24 atoms, 60 k-points, light settings) to 8 s (24 atoms, 36 k-points, light settings) on 16 vCPUs (AMD EPYC), summing to 27 s.", "r²SCAN+U relaxation (6 atoms, 144 k-points, spin-polarised, 6 steps): 9 s on 4 vCPUs (AMD EPYC).", "r²SCAN+U relaxation (12 atoms, 84 k-points, spin-polarised, 6 steps): 8 s on 16 vCPUs (AMD EPYC).", "r²SCAN+U single point with band energies, 2 runs (12 atoms, 7×7×7 k-mesh, spin-polarised): 6 s (bands at 10 k-points) and 15 s (bands at 151 k-points) on 16 vCPUs (AMD EPYC).", "Together these used 21 vCPU-minutes."]}}